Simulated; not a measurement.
{"formula": "Mg2PtIn", "space_group": "P6_3/mmc", "property": "optical response and colour of a metal", "method": {"name": "r²SCAN", "program": "dft", "known_error": "In our tests on 21 metals, its reflectance near 633 nm missed the measured one by 4 percentage points in the median, but by 19 to 28 in copper, TiN and AuAl₂, and in an earlier test by 38 in VN."}, "notes": ["The spectrum is that of independent particles, without local fields or spin–orbit coupling. The free electrons' damping isn't calculated, but taken as 0.1 eV. The transitions between bands are smeared by 0.1 eV, and their lifetimes, which would smooth peaks and dips, are left out.", "A reflectance is a flat surface's at normal incidence, and the colour is that of its mirror reflection in daylight. They and ε are means over polarisations. The film is free-standing and has that mean ε, and the sunlight is AM1.5G. The sphere is far smaller than the wavelength, and a value for a range is a mean over photon energy. The dip is the lowest clear local minimum from 390 to 750 nm, and its place is only rough.", "The lowest plasmon is taken as the first energy at which ε₁ rises through zero with an ε₂ under 2, or under 5 if that zero is sharp. The strongest peak of energy loss can lie far higher. Over 8 eV ε₁ often grazes zero, so the plasmon can be many eV wide, and another zero could have counted. Its energy hasn't been tested against measurement."], "structure": {"cell": {"a": 4.627, "c": 8.45}, "sites": [["Mg", "4f", "1/3", "2/3", 0.5773], ["Pt", "2c", "1/3", "2/3", 0.25], ["In", "2b", 0, 0, 0.25]], "relaxed_in": "r²SCAN", "starting_structure": "a calculated one, made by putting other elements into a structure from the Materials Project or the Crystallography Open Database and relaxing it with the learned potential PET-OMat"}, "values": {"unscreened_plasma_energy_of_free_electrons_eV": 5.59, "least_unscreened_plasma_energy_over_polarisations_eV": 4.09, "polarisation_of_plasmon_and_onset": "across c", "lowest_plasmon_eV": 13.34, "interband_onset_eV": null, "reflectance_percent": {"450 nm": 48, "550 nm": 59, "633 nm": 54, "650 nm": 54}, "permittivity_at_633_nm": {"ε1": 0.02, "ε2": 20}, "dip_in_reflectance": {"wavelength_nm": 410, "reflectance_percent": 42}, "interband_ε2": {"0.5 eV": 30, "0.75 eV": 29, "1 eV": 17, "1.25 eV": 10, "1.5 eV": 9.7, "2 eV": 20, "3 eV": 9.8, "5 eV": 5.3}, "colour_CIELAB": {"L*": 80, "a*": -6, "b*": 9, "C*": 11}, "sunlight_absorbed_by_an_opaque_piece_percent": 39, "daylight_through_a_10_nm_film_percent": 25, "width_of_hyperbolic_range_eV": 0.13, "absorption_of_a_small_sphere_in_water_um2_per_um3": {"400 to 700 nm": 20, "700 to 1350 nm": 6.9}, "mean_interband_ε2_from_800_to_2500_nm": 19}, "ground_state": {"method": "r²SCAN", "program": "dft", "energy_above_hull_meV_per_atom": 0, "magnetic_order": "none"}, "notes_on_the_results": {"notes": ["The free electrons' plasma energy is 5.59 eV (6.2 across c and 4.1 along c). The plasmon is given for light polarised across c, where the crystal conducts best. That polarisation's ε₁ first rises through zero at 3.14 eV, but with an ε₂ of 11 that is too damped to count as a plasmon. The lowest zero that is sharp, or has little loss, is the plasmon at 13.34 eV.", "Up to 8 eV, the mean ε₂ of the transitions between bands has local peaks of 19 at 2.0 eV and 13 at 3.4 eV. For light polarised across c, the ε₂ of the transitions between bands is already over 1 at 0.3 eV, the lowest energy that is looked at, so no onset is given. A clear window, in which it stays under 1 just above the plasmon, is looked for only where the plasmon lies under 5 eV.", "At 633 nm, by axis, ε is −2.6 + 15i across c and 5.2 + 30i along c. Depending on the polarisation, it reflects 53% across c and 58% along c, a contrast of 5 points.", "Between 0.5 and 5 eV, a small sphere of it in water absorbs with its most prominent peak at 2.84 eV, where its cross-section for each volume is 31 μm² per μm³ and ε is −0.60 + 7.8i for the polarisation that absorbs most. By 5 eV that cross-section has risen further, to 99. The sphere's plasmon needs ε₁ near −3.5 and a small ε₂.", "From 1.35 eV to 1.48 eV the crystal is hyperbolic: ε₁ is negative for one polarisation and positive for another, and in both larger in size than ε₂. The loss matters least at 1.41 eV, where ε is −15 + 12i across c and 9.6 + 7.8i along c. Its lower end is set by the positive ε₁, where ε is 7.2 + 7.5i along c. Its upper end is set by the negative ε₁, where ε is −11 + 11i across c."]}, "run_times": {"this_property": ["r²SCAN single point with independent-particle optics (8 atoms, 500 k-points, 56 empty bands): 19 min on 4 vCPUs (AMD EPYC)."]}}